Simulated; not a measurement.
{"formula": "LiMn(SO4)(OH)", "space_group": "P2_1/c", "property": "electronic permittivity and Born charges", "method": {"name": "HSE06 perturbation theory, with the ions held, on the structure from r²SCAN+U (U = 1.7 eV on Mn), in its magnetic order", "program": "dft", "known_error": "In our tests of HSE06 on 15 magnetic insulators, beside four in which it gave no value or didn't finish, the electronic permittivity was typically 6% from the measured one, and no crystal's mean error was much over 10%, except in two compounds of Eu, whose values were 20 and 51% too high, but no tested crystal was molecular or hydrogen-bonded."}, "notes": ["The indices and the reflectance, at normal incidence, hold well below the gap and above the vibrations, and the polarisability is by Clausius and Mossotti's relation. A single permittivity is a mean over directions, and the single index and the reflectance follow from the mean electronic permittivity. The principal indices are listed lowest first, and the birefringence is their spread.", "Tensors have x along a and y in the plane of a and b, and a Born tensor is that of the atom at its site's listed position, with a row for each direction of the field. An element's sites are numbered in the structure's order.", "The structure's stability wasn't tested in HSE06.", "The remaining notes are on the crystal's structure and ground state.", "In our tests on oxides of divalent Mn or Ni, the gap in r²SCAN with a U was mostly too narrow, by up to 1.8 eV.", "r²SCAN+U can choose the wrong magnetic order, or give one to a crystal that really has none."], "structure": {"cell": {"a": 9.669, "b": 5.541, "c": 7.576, "beta": 109.87}, "sites": [["Li", "4e", 0.078, 0.0644, 0.3154], ["Mn", "4e", 0.4392, 0.2327, 0.371], ["H", "4e", 0.3249, 0.5039, 0.0927], ["S", "4e", 0.2055, 0.5643, 0.5094], ["O", "4e", 0.0961, 0.0831, 0.8662], ["O", "4e", 0.1522, 0.6866, 0.0057], ["O", "4e", 0.2324, 0.0429, 0.1979], ["O", "4e", 0.3471, 0.5627, 0.4703], ["O", "4e", 0.4218, 0.0691, 0.6241]], "relaxed_in": "r²SCAN+U (U = 1.7 eV on Mn)", "starting_structure": "a measured one from the Crystallography Open Database"}, "values": {"electronic_permittivity": 2.58, "refractive_index": 1.61, "principal_refractive_indices": [1.597, 1.61, 1.611], "birefringence": 0.015, "reflectance_below_the_gap": 0.054, "electronic_polarisability_Å3_per_formula_unit": 7.86, "electronic_permittivity_tensor": [[2.57, 0, 0.02], [0, 2.59, 0], [0.02, 0, 2.58]], "born_charges_e": [{"site": "Li", "mean": 1.18, "tensor": [[1.25, 0.04, 0.16], [-0.1, 1.17, -0.08], [0.02, 0.12, 1.13]]}, {"site": "Mn", "mean": 2.31, "tensor": [[2.09, -0.02, -0.08], [0.08, 2.41, -0.1], [0.03, -0.02, 2.43]]}, {"site": "H", "mean": 0.48, "tensor": [[0.53, -0.2, 0.08], [-0.32, 0.56, -0.14], [0.11, -0.09, 0.36]]}, {"site": "S", "mean": 3.55, "tensor": [[3.72, 0.09, 0.17], [-0.08, 3.43, -0.22], [0.01, -0.19, 3.51]]}, {"site": "O1", "mean": -1.48, "tensor": [[-1.47, 0.36, -0.6], [0.26, -1.4, 0.4], [-0.47, 0.48, -1.57]]}, {"site": "O2", "mean": -1.48, "tensor": [[-1.27, -0.25, -0.14], [-0.26, -2.14, -0.13], [-0.1, -0.12, -1.03]]}, {"site": "O3", "mean": -1.51, "tensor": [[-1.21, -0.06, 0.03], [-0.08, -1.19, -0.57], [0.07, -0.61, -2.12]]}, {"site": "O4", "mean": -1.58, "tensor": [[-2.41, 0.1, 0.18], [0.06, -1.24, -0.14], [0.18, -0.14, -1.07]]}, {"site": "O5", "mean": -1.48, "tensor": [[-1.23, 0.14, 0.2], [0.07, -1.6, -0.08], [0.14, -0.05, -1.63]]}]}, "ground_state": {"method": "r²SCAN+U", "program": "dft", "energy_above_hull_meV_per_atom": 0, "magnetic_order": "antiferromagnetic"}, "run_times": {"this_property": ["HSE06 single point (36 atoms, 9 k-points, spin-polarised): 34 s on 16 vCPUs (Intel Xeon).", "HSE06 DFPT permittivity and Born charges with their ground state (36 atoms, 9 k-points, further k-points of its own for the field's response, spin-polarised): 5.6 min on 32 vCPUs (Intel Xeon).", "Together these used 3.2 vCPU-hours."]}}